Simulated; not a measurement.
{"formula": "PrPO4", "space_group": "P2_1/c", "property": "lattice thermal conductivity", "of": {"temperature_K": 300}, "method": {"name": "the phonons' Boltzmann equation with three-phonon, four-phonon and isotope scattering, and wave-like tunnelling between branches, on forces from r²SCAN", "program": "Our DFT code, phono3py 4.13 and FourPhonon 1.3, with our own scripts for the force constants", "known_error": "In our test of r²SCAN near 300 K on 44 crystals that are bonded in three dimensions, it lay typically 13% above single crystals' measured values and 50% above polycrystals', and one in ten was off by a factor of 2."}, "notes": ["The conductivity is a mean over directions, for the perfect lattice as it is at 0 K, whether or not that survives to this temperature.", "The force constants were fitted to the forces in 70 randomly displaced supercells, with Born charges found by perturbation theory in our DFT code with r²SCAN.", "The strongest bonds set the cubic forces' share, which says little of a loosely held atom.", "The carriers' medians are weighted by the heat that each mode carries, and that of the free path needn't be the product of the other two. These medians follow whichever modes still carry the heat, so more scattering can raise them.", "Branches are counted from the lowest at each wavevector.", "The phonons' mesh has 245 wavevectors, and a listed mode's share of the heat is that of all its equivalent wavevectors together. The modes nearest Γ also stand for the longer waves that the mesh misses, so their shares, and those of the lowest frequencies, depend on the mesh.", "Tunnelling between branches is in the conductivity, and is left out of the shares of the heat and of the medians.", "The 4f levels of Pr, which scatter phonons and hold heat in a real crystal, are left out.", "Wavevectors q are in the reciprocal axes of the conventional cell.", "Our tests of these vibrations against measurement had no crystal with a partly filled 4f shell in the core.", "The remaining notes are on the crystal's structure and ground state.", "Pr is calculated as trivalent, with its 4f electrons held in the core, so their moment and levels are left out. Its PAW file is pslibrary's, regenerated with an added f projector that was set by agreement with VASP.", "Pr's filled 4f level can really lie above the anions' bands, and narrow the gap greatly.", "The gap in r²SCAN is usually too narrow, unless a real 4f level lies inside it."], "caution": "The crystal's structure or ground state is in some doubt; see the notes after the results.", "structure": {"cell": {"a": 6.453, "b": 7.034, "c": 8.215, "beta": 126.29}, "sites": [["Pr", "4e", 0.1823, 0.1583, 0.282], ["P", "4e", 0.3091, 0.6627, 0.1965], ["O", "4e", 0.1179, 0.6684, 0.6191], ["O", "4e", 0.1931, 0.5062, 0.2506], ["O", "4e", 0.3335, 0.6056, 0.0275], ["O", "4e", 0.4153, 0.2129, 0.1262]], "relaxed_in": "r²SCAN", "starting_structure": "a measured one from the Crystallography Open Database"}, "values": {"conductivity_W_per_m_K": 3.8, "conductivity_by_axis_W_per_m_K": {"a": 4.5, "b": 3.6, "c": 4.0}, "principal_conductivities_W_per_m_K": [3.2, 3.6, 4.6], "isotopically_pure_conductivity_W_per_m_K": 3.8, "conductivity_in_100_nm_grains_W_per_m_K": 2.8, "conductivity_by_axis_within_one_100_nm_grain_W_per_m_K": {"a": 3.5, "b": 2.6, "c": 3.1}, "frequency_below_which_heat_is_carried_in_100_nm_grains_cm-1": {"50%": 70, "90%": 225}, "percent_of_heat_by_the_lowest_three_branches_in_100_nm_grains": 64, "lattice_thermal_diffusivity_mm2_per_s": 1.7, "isochoric_heat_capacity_MJ_per_m3_K": 2.23, "heat_carriers": {"median_free_path_nm": 25, "median_speed_km_per_s": 2.8, "median_lifetime_ps": 7.3, "percent_of_heat_capacity_that_carries_half_the_heat": 0.86}, "frequency_below_which_heat_is_carried_cm-1": {"50%": 63, "90%": 183}, "percent_of_heat_by_frequency_cm-1": {"0 to 50": 34, "50 to 100": 43, "100 to 150": 10, "150 to 200": 5, "200 to 250": 2, "250 to 300": 1, "over 300": 5}, "percent_of_heat_by_branch": {"1": 30, "2": 23, "3": 20, "4": 3, "5": 3, "6": 2, "7 to 72": 20}, "modes_that_carry_the_most_heat": [{"branch": 3, "at": "q = (1/7, 1/7, 0)", "equivalent_wavevectors": 4, "frequency_cm-1": 64, "speed_km_per_s": 5.3, "lifetime_ps": 10.0, "percent_of_heat": 2.9}, {"branch": 3, "at": "q = (0, 1/7, 0)", "equivalent_wavevectors": 2, "frequency_cm-1": 44, "speed_km_per_s": 6.3, "lifetime_ps": 15, "percent_of_heat": 2.8}, {"branch": 3, "at": "q = (1/7, 1/7, −1/5)", "equivalent_wavevectors": 4, "frequency_cm-1": 70, "speed_km_per_s": 5.7, "lifetime_ps": 8.4, "percent_of_heat": 2.8}, {"branch": 3, "at": "q = (1/7, 0, 0)", "equivalent_wavevectors": 2, "frequency_cm-1": 56, "speed_km_per_s": 6.0, "lifetime_ps": 12, "percent_of_heat": 2.8}, {"branch": 1, "at": "q = (0, 1/7, 1/5)", "equivalent_wavevectors": 4, "frequency_cm-1": 35, "speed_km_per_s": 2.8, "lifetime_ps": 32, "percent_of_heat": 2.6}, {"branch": 2, "at": "q = (0, 1/7, 0)", "equivalent_wavevectors": 2, "frequency_cm-1": 24, "speed_km_per_s": 3.5, "lifetime_ps": 45, "percent_of_heat": 2.6}, {"branch": 1, "at": "q = (0, 0, 1/5)", "equivalent_wavevectors": 2, "frequency_cm-1": 29, "speed_km_per_s": 2.8, "lifetime_ps": 50, "percent_of_heat": 2.5}, {"branch": 3, "at": "q = (1/7, 0, −1/5)", "equivalent_wavevectors": 2, "frequency_cm-1": 58, "speed_km_per_s": 6.4, "lifetime_ps": 9.6, "percent_of_heat": 2.5}], "heat_capacity_weighted_anharmonic_linewidth_percent_of_frequency": 1.7, "cubic_forces_at_classical_thermal_displacements_percent_of_harmonic": 13, "four_phonon_percent_of_heat_carrying_phonons_scattering": 7, "tunnelling_percent_of_conductivity": 8}, "measured": ["Measured: thermal conductivity 3.4 W/(m K) (polycrystal, 323 K)."], "ground_state": {"method": "r²SCAN", "program": "our DFT code", "energy_above_hull_meV_per_atom": 0, "magnetic_order_without_4f_moments": "none"}, "notes_on_the_results": {"notes": ["The direction of the lowest principal value lies 16° from the normal to a and b.", "The conductivity would be 8% higher without four-phonon scattering, and unchanged in the relaxation-time approximation.", "Our own correction for the longest sound waves, which phono3py's mesh samples poorly, gives 15% of the conductivity.", "The grains' walls are taken to scatter every phonon. The conductivity in grains includes 0.30 W/(m K) of tunnelling, which was calculated again with the walls' scattering added to the modes' widths. The values by axis within one grain include tunnelling.", "Tunnelling isn't calculated again for the mean values without four-phonon scattering and with one isotope of each element, but is held at 0.30 W/(m K).", "By the fitted force constants, the lowest optical mode at Γ is 88 cm⁻¹, with 72% of its kinetic energy on Pr and 24% on O; and the lowest mode of the waves that double the cell, at q = (0, 0, 1/2), is 59 cm⁻¹, moving the atoms mostly along a, with 69% of its kinetic energy on Pr and 22% on O. A mode can be low because its atoms are heavy, so these shares needn't show which atom is held most loosely.", "A separate calculation of its harmonic spectrum, by frozen waves, found no imaginary mode at its own wavevectors.", "The remaining notes are on the crystal's structure and ground state.", "Only estimates put some other structures of this formula higher, so one may still be lower. They rest partly on a stored DFT result in VASP's r²SCAN, shifted by a fit to the scale of our DFT code's r²SCAN, and partly on a structure that a learned potential relaxed, and DFT didn't."]}, "run_times": {"this_property": ["Drawing of randomly displaced supercells: 3 s on 4 vCPUs (AMD EPYC).", "Our DFT code, r²SCAN single point, 72 runs: from 7 s (72 atoms, 4 k-points) to 32 s (120 atoms, 2×2×2 k-mesh) on 16 vCPUs (AMD EPYC), summing to 18 min.", "Our DFT code, r²SCAN single point, 2 runs (96 atoms, 2 k-points): 21 to 23 s each on 4 vCPUs (AMD EPYC).", "Our DFT code, r²SCAN DFPT permittivity and Born charges with their ground state (24 atoms, 36 k-points): 1.8 min on 16 vCPUs (AMD EPYC).", "phono3py and FourPhonon, phonon Boltzmann transport with three-phonon scattering and randomly sampled four-phonon processes, after a fit of force constants to given forces (24 atoms, 245 three-phonon q-points): 5.8 min on 16 vCPUs (Intel Xeon).", "Together these used 6.8 vCPU-hours."]}}